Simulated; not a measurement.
{"formula": "Cu2FeSnSe4", "space_group": "I-42m", "property": "effective masses", "method": {"name": "r²SCAN without spin–orbit coupling or phonons, as the bare bands' conductivity masses, averaged over each edge's carriers at 300 K", "program": "The DFT code and BoltzTraP2 26.3.1", "known_error": "We have no test on magnets, whose masses depend strongly on the functional."}, "notes": ["A carrier's mass is the harmonic mean over directions.", "The distance to the next band is the least at one k-point, among the states within 0.1 eV of the edge.", "The masses are averaged over magnetic domains.", "The moments are held in their order, which a real crystal may have lost at 300 K. Another order, even of nearly the same energy, can halve or double a heavy mass.", "The remaining notes are on the crystal's structure and ground state.", "r²SCAN can choose the wrong magnetic order, or give one to a crystal that really has none."], "caution": "Some of these results are doubtful; see the notes after them.", "values": {"electron_mass_mₑ": 0.71, "electron_masses_by_direction_mₑ": {"in the ab plane": 0.49, "along c": 7.8}, "electron_density_of_states_mass_mₑ": 1.6, "effective_density_of_conduction_states_at_300_K_per_cm3": 5e+19, "distance_to_the_next_conduction_band_of_its_spin_eV": 0.18, "hole_mass_mₑ": 0.87, "hole_masses_by_direction_mₑ": {"in the ab plane": 0.7, "along c": 1.7}, "hole_density_of_states_mass_mₑ": 1.4, "effective_density_of_valence_states_at_300_K_per_cm3": 4.3e+19, "distance_to_the_next_valence_band_of_its_spin_eV": 0.04}, "structure": {"cell": {"a": 5.73, "c": 11.207}, "sites": [["Cu", "4d", 0, 0.5, 0.25], ["Fe", "2a", 0, 0, 0], ["Sn", "2b", 0, 0, 0.5], ["Se", "8i", 0.2381, 0.2381, 0.1334]], "relaxed_in": "r²SCAN", "starting_structure": "a calculated one from the Materials Project"}, "ground_state": {"method": "r²SCAN", "program": "dft", "energy_above_hull_meV_per_atom": 15, "magnetic_order": "antiferromagnetic"}, "notes_on_the_results": {"notes": ["HSE06 puts a band edge in another valley, so the masses may differ from these.", "The gap of these bands, 0.32 eV, is well under HSE06's, 1.03, but HSE06 can overstate the gaps of such compounds, so either may be the nearer.", "The real crystal may be a metal, without these band edges.", "The magnetic cell is twice as large as the crystal's primitive cell. That folds the bands, so the next band can be the same one, brought from another wavevector.", "The remaining notes are on the crystal's structure and ground state.", "Without a U, the gap in r²SCAN of a compound with moments on an open d shell can be several times too narrow."]}, "run_times": {"this_property": ["r²SCAN single point with band energies, 6 runs (16 atoms, 216 k-points, spin-polarised): from 3.0 min (bands at 204 k-points) to 7.0 min (bands at 249 k-points) on 16 vCPUs, summing to 25 min.", "BoltzTraP2, band interpolation and Boltzmann transport (16 atoms, 12 bands, 698 irreducible k-points): 18 s on 4 vCPUs (AMD EPYC).", "Together these used 6.6 vCPU-hours."]}}